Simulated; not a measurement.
{"formula": "NaPbZnCl5", "space_group": "C2/c", "property": "Bader charges", "method": {"name": "r²SCAN+rVV10, with Bader's analysis of the density", "program": "our DFT code", "known_error": "In our tests on over 100 crystals, our DFT code's and VASP's mean charges of an element differed by 0.01 e in the median, and by about 0.3 e at most, in perchlorates, where our DFT code's match a calculation with all the electrons."}, "notes": ["A Bader charge is not an oxidation state: in a salt it's usually smaller, and in an alloy it also counts how the atoms share the space.", "Our own script averages the atoms' charges, and gives any maximum of the density on a bond between two like atoms of a non-metal or metalloid to those atoms.", "The values leave out spin–orbit coupling.", "The remaining notes are on the crystal's structure and ground state.", "Without spin–orbit coupling, the gap in r²SCAN+rVV10 of a halide of Tl or Pb is typically about 10% too narrow.", "With spin–orbit coupling a gap in r²SCAN+rVV10 is usually too narrow, so it needn't be nearer the real one than the gap without."], "values": {"mean_charges_e": {"Na": 0.88, "Pb": 1.39, "Zn": 1.18, "Cl": -0.69}, "mean_basin_volumes_Å3": {"Na": 8.7, "Pb": 25.6, "Zn": 12.5, "Cl": 31.6}}, "structure": {"cell": {"a": 8.557, "b": 11.563, "c": 8.947, "beta": 112.07}, "sites": [["Na", "4a", 0, 0, 0], ["Pb", "4e", 0, 0.3334, 0.25], ["Zn", "4e", 0, 0.6691, 0.25], ["Cl", "4e", 0, 0.1051, 0.25], ["Cl", "8f", 0.1348, 0.2166, 0.6288], ["Cl", "8f", 0.1687, 0.4393, 0.9573]], "relaxed_in": "r²SCAN+rVV10", "starting_structure": "a calculated one from the Alexandria database"}, "ground_state": {"method": "r²SCAN+rVV10", "program": "our DFT code", "energy_above_hull_meV_per_atom": 62, "magnetic_order": "none"}, "run_times": {"this_property": ["Our DFT code, r²SCAN+rVV10 single point with Bader charges (16 atoms, 96 k-points): 26 s on 16 vCPUs (Intel Xeon)."]}}